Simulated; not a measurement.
{"formula": "CaAu2Bi2", "space_group": "P2_1/m", "property": "plasma frequency and Fermi velocity", "method": {"name": "r²SCAN+rVV10", "program": "The DFT code and BoltzTraP2 26.3.1", "known_error": "In our tests on 28 metals, its plasma frequencies missed the measured ones by 13% in the median and were mostly too high, most of all in the magnets Fe and FeSn, at 1.7 and 2.6 times the measured."}, "notes": ["BoltzTraP2 interpolated the bands from 574 irreducible k-points. The sums over the Fermi surface are at 300 K, without spin–orbit coupling. The plasma frequency is Drude's, unscreened. All electrons are taken to have one mean free path λ, which isn't calculated. Correlations that make electrons heavier are left out."], "caution": "The crystal's structure or ground state is in some doubt; see the notes after the results.", "structure": {"cell": {"a": 4.945, "b": 4.69, "c": 11.527, "beta": 91.22}, "sites": [["Ca", "2e", 0.2142, 0.25, 0.2813], ["Au", "2e", 0.0438, 0.25, 0.8398], ["Au", "2e", 0.8441, 0.25, 0.4785], ["Bi", "2e", 0.3389, 0.25, 0.6385], ["Bi", "2e", 0.7091, 0.25, 1.0276]], "relaxed_in": "r²SCAN+rVV10", "starting_structure": "a calculated one from the Alexandria database"}, "values": {"plasma_frequency_eV": 2.9, "rms_fermi_velocity_1e5_m_per_s": 6.61, "resistivity_times_mean_free_path_1e-16_ohm_m2": 41.5, "lowest_plasma_frequency_eV": 1.73, "highest_plasma_frequency_eV": 3.62, "resistivity_times_mean_free_path_along_best_axis_1e-16_ohm_m2": 27.5, "resistivity_times_mean_free_path_along_worst_axis_1e-16_ohm_m2": 96.9}, "ground_state": {"method": "r²SCAN+rVV10", "program": "dft", "energy_above_hull_meV_per_atom": 92, "magnetic_order": "none"}, "notes_on_the_results": {"notes": ["The plasma frequency is 3.62 eV along b, 3.04 along a and 1.73 normal to the ab plane, with a root mean square of 2.90. On their own k-mesh, these sums have 0.20 states per eV and atom at the Fermi level.", "The resistivity times λ is 27.5 × 10⁻¹⁶ Ω m² along b, 39.0 at 3° from a and 96.9 at 3° from the normal to the ab plane, with a harmonic mean of 41.5.", "The remaining notes are on the crystal's structure and ground state.", "The crystal's relaxation moved far from the starting structure."]}, "run_times": {"this_property": ["r²SCAN+rVV10 single point with band energies, 5 runs (10 atoms, 168 k-points): from 12 s (bands at 86 k-points) to 29 s (bands at 320 k-points) on 16 vCPUs (AMD EPYC), summing to 1.7 min.", "BoltzTraP2, band interpolation and Boltzmann transport, 3 runs (10 atoms, 4 bands): from 3 s (86 irreducible k-points) to 4 s (574 irreducible k-points) on 4 vCPUs (Intel Xeon), summing to 10 s.", "Together these used 28 vCPU-minutes."]}}